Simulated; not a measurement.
{"formula": "Cu2HgSiSe3S", "space_group": "Cm", "property": "point defect", "of": {"defect": "Se vacancy", "site": ["Se", "2a", 0.6435, 0, 0.2122]}, "method": {"name": "DD-RSH-CAM supercell at one k-point, with the atoms held where r²SCAN left them after a search in PBEsol, and corrected for its size", "program": "VASP 6.6.1, with our DFT code for the band gap and the permittivities, our DFT code for the step to the valence-band top, and pydefect 0.10.1 for the correction", "known_error": "Seven anion vacancies' levels were 0.2 eV from measured ones on average. Any check of this hybrid's levels against measurement, here or in the notes, used r²SCAN's step from the supercell's highest filled level to the valence-band top. None was repeated with the hybrid's own step, which is used here. That step is calculated in our DFT code, and is taken to be the same in VASP."}, "notes": ["Those differ slightly, which adds to the error of any difference between the runs, and can by itself fail a check.", "The remaining notes are on the crystal's structure and ground state.", "r²SCAN puts Cu's and Ag's filled d levels too high, so such a compound's gap is typically 0.6 to 1.1 eV too narrow, and can close."], "caution": "Some of these results are doubtful; see the notes after them.", "structure": {"cell": {"a": 8.026, "b": 8.051, "c": 6.669, "beta": 126.51}, "sites": [["Cu", "4b", 0, 0.2351, 0], ["Hg", "2a", 0.501, 0, 0.4883], ["Si", "2a", 1.0006, 0, 0.4774], ["Se", "2a", 0.6435, 0, 0.2122], ["Se", "4b", 0.1289, 0.2204, 0.7511], ["S", "2a", 0.0912, 0, 0.2314]], "relaxed_in": "r²SCAN", "starting_structure": "a calculated one from the Open Quantum Materials Database"}, "values": {"host_band_gap_eV": 1.44, "stable_charges": [2, 0, -1], "transition_levels": [{"charges": "+2/0", "above_valence_band_eV": 0.47, "below_conduction_band_eV": 0.97}, {"charges": "0/-1", "above_valence_band_eV": 1.26, "below_conduction_band_eV": 0.18}]}, "ground_state": {"method": "r²SCAN", "program": "our DFT code", "energy_above_hull_meV_per_atom": 11, "magnetic_order": "none"}, "notes_on_the_results": {"notes": ["Charges from +2 to −2 were calculated, in a supercell of 48 atoms whose images lie 10.5 Å apart. There, at one mean-value k-point, away from Γ, VASP relaxed 15 defect structures with PBEsol, and then, with r²SCAN, the best at each charge that the defect held. A relaxation stops, often at its first step in the second functional, once it is predicted to gain under 4 meV more in the first or 8 meV in the second, and that gain is counted. One that runs out of steps may have up to 50 meV left. The size correction (after Kumagai and Oba) uses a static permittivity of 11.7 to 16.2 by axis, from our DFT code's perturbation theory with r²SCAN. That functional gives this crystal a direct gap of only 0.37 eV, so the permittivity is a rough one, from a coarse k-mesh that avoids the points of high symmetry. Of two sites it is on the one that is lowest at a charge of +2, by 0.09 eV in PBEsol. Its other charges were started only there, and on another site its levels may differ.", "VASP then ran DD-RSH-CAM on five of the defect's structures and on the perfect cell, with the atoms held. Those are the states that were stable in r²SCAN or might become so, and the hybrid hasn't tested any other charge. The valence-band top is the perfect cell's highest level, moved by DD-RSH-CAM's own step from its k-point to the true top, and the gap of 1.4 eV is DD-RSH-CAM's by our DFT code. These values leave out spin–orbit coupling, which narrows the ground state's gap by 0.02 eV. The step from the perfect cell's highest filled level to the valence-band top is 0.28 eV, by two DD-RSH-CAM runs in our DFT code on r²SCAN's structures: the perfect supercell at its one k-point, and the crystal's own cell on a k-mesh. Having only one k-point shifts that level, usually downwards through the exact exchange, and counting the step from it cancels that error. DD-RSH-CAM's share of exact exchange falls from 100% at short range to 10% at long range, which is the inverse of the crystal's electronic permittivity, and is half way between at 0.4 Å. In our tests DD-RSH-CAM gives Cu₂O its measured gap, but makes those of CuCl, CuBr and CuI 0.5 to 0.8 eV too wide.", "As the Fermi level rises through the gap, the defect's charge goes from +2 to 0, then −1. (+2/0) lies 0.47 eV above the valence-band top and 0.97 eV below the conduction-band bottom. It takes more than one electron at once (negative U), and there the charge +1 lies 0.72 eV higher. (0/−1) lies 1.26 eV above the valence-band top and 0.18 eV below the conduction-band bottom.", "Counting from the valence-band top, the study from r²SCAN's energies, in HSE06's gap of 1.1 eV, has (+2/0) at 0.09 eV; (0/−1) at 0.94 eV. That puts (+2/0) 0.99 eV and (0/−1) 0.13 eV below HSE06's conduction-band bottom.", "At a charge of +2, its nearest Si (at first 2.30 Å away) moves about 0.6 Å outwards, its 2 nearest Cu (at first 2.44 Å away) move about 0.65 Å outwards, and its nearest Hg (at first 2.68 Å away) moves about 0.5 Å outwards. At a charge of 0, one Hg atom nearby moves 2.0 Å towards the site, and then has 1 Si at 2.56 Å, 1 Cu at 2.85 Å and 1 Se at 2.93 Å. At a charge of −1, with one unpaired electron and 52% of the atoms' spin on one Si and one Hg, one Hg atom nearby moves 2.5 Å, into the empty site, and then has 1 Si at 2.66 Å and 2 Cu at 2.75 Å.", "Not every starting structure settled in the search for a distortion that traps an electron at a charge of +2, so a lower state at a charge of +1 may have been missed.", "At a charge of −1 it has in effect become Hg on Se's site beside a vacancy of Hg. No barrier to that change was calculated, so a plain vacancy may persist, with other levels. Only the nearest neighbours are listed, so longer bonds may be left out."]}, "run_times": {"this_property": ["Our DFT code, r²SCAN DFPT permittivity and Born charges with their ground state (8 atoms, 245 k-points, further k-points of its own for the field's response): 2.2 min on 16 vCPUs (AMD EPYC).", "Our DFT code, RPA@r²SCAN dielectric matrix at one q-point with its ground state (8 atoms, 4 k-points, 722 empty bands, 150 eV screening cutoff): 21 s on 16 vCPUs (AMD EPYC).", "Our DFT code, DD-RSH-CAM single point (8 atoms, 100 k-points): 1.8 min on 16 vCPUs (AMD EPYC).", "Our DFT code, DD-RSH-CAM's screened stand-in single point with band energies (8 atoms, 100 k-points, bands at 3 k-points): 2.1 min on 16 vCPUs (AMD EPYC).", "Our DFT code, r²SCAN single point (8 atoms, 60 k-points): 10 s on 4 vCPUs (AMD EPYC).", "Our DFT code, HSE06 single point with band energies (8 atoms, 100 k-points, bands at 3 k-points): 93 s on 16 vCPUs (AMD EPYC).", "Our DFT code, r²SCAN single point with band energies (8 atoms, 5×5×5 k-mesh, bands at 4 k-points): 16 s on 4 vCPUs (AMD EPYC).", "Our DFT code, r²SCAN DFPT permittivity and Born charges with their ground state (8 atoms, 60 k-points): 2.7 min on 16 vCPUs (AMD EPYC).", "Our DFT code, r²SCAN DFPT Γ-point phonons with their ground state (8 atoms, 60 k-points): 16 min on 16 vCPUs (AMD EPYC).", "pydefect, finite-size charge corrections, 20 runs: 2 to 3 s each on 4 vCPUs, summing to 46 s.", "Our DFT code, DD-RSH-CAM single point of the perfect supercell for the step to the valence-band top (48 atoms, 1 k-point): 41 s on 16 vCPUs (Intel Xeon).", "Our DFT code, DD-RSH-CAM single point with band edges for the step to the valence-band top (8 atoms, 125 k-points): 49 s on 16 vCPUs (Intel Xeon).", "Its runs, timed or not, include those on the perfect crystal, and the semilocal search for the defect's structures."]}}